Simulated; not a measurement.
{"formula": "Sc5Ru4Ga", "space_group": "P4/mmm", "property": "orbital make-up of the electronic states", "method": {"name": "r²SCAN, with Löwdin's projections of the states", "program": "our DFT code", "known_error": "In our tests on 61 crystals, our DFT code and VASP agreed within 0.05 eV on a centre and 1 point on a share nine times in ten, but another choice of orbitals often changes a share by 10 to 60% of itself, and typically moves a centre by 0.1 eV, or by 0.3 for an early metal's d and 0.7 for a metal's p."}, "notes": ["Our DFT code projects the states on free atoms' orbitals, made orthogonal by Löwdin's method, and our own script averages over energy, so counts and shares are approximate.", "A shell's centre is the mean energy of the middle 80% of its filled states, over all its element's atoms, and its marks are the means around their 10% and 90% points. Its count includes its share of the bonds, so a formally empty shell has one too.", "Energies are from the Fermi level, and states are counted down to −12 eV, or −17 for Sc 3d, Ga 4s and Ga 4p. A shell may have gaps between its marks, so its centre is a mean and needn't be a level. Weight in a distant band can pull a mark far out, and the centre too.", "Densities of states are of both spins, and are converged to about 5%, except beside narrow peaks and in dips. Those at the Fermi level are averaged over about 0.1 eV, so beside a steep edge they take in its tail.", "The rest of the states lies in shells that aren't named, such as most elements' outer s, or in no orbital, as between the atoms. Most metals' empty p shells aren't projected on, so their neighbours' counts and shares take in part of that weight.", "The d shell of Sc is wide enough to take in part of the neighbours' states, so its weight in the filled states and at the Fermi level can be too high."], "values": {"filled_shells": {"Sc 3d": {"electrons_per_atom": 1.8, "centre_eV": -1.81, "lower_mark_eV": -3.3, "upper_mark_eV": -0.4}, "Ru 4d": {"electrons_per_atom": 7.5, "centre_eV": -1.72, "lower_mark_eV": -3.0, "upper_mark_eV": -0.6}, "Ga 4s": {"electrons_per_atom": 1.2, "centre_eV": -6.4, "lower_mark_eV": -8.3, "upper_mark_eV": -3.0}, "Ga 4p": {"electrons_per_atom": 2.4, "centre_eV": -2.27, "lower_mark_eV": -5.6, "upper_mark_eV": -0.5}}, "states_at_the_fermi_level_per_eV_per_atom": 0.56, "mean_states_per_eV_per_atom_in_ranges_from_the_fermi_level": {"−1.5 to 0 eV": 1.25, "−0.3 to 0 eV": 0.82, "0 to 0.3 eV": 0.47, "0 to 1.5 eV": 0.31}, "shares_at_the_fermi_level_percent": {"Sc 3d": 40, "Ru 4d": 30, "Ga 4p": 8, "Ga 4s": 1, "the rest": 21}, "states_at_the_fermi_level_per_eV_per_atom_of_its_element": {"Sc 3d": 0.45, "Ru 4d": 0.42, "Ga 4s": 0.032, "Ga 4p": 0.43}}, "structure": {"cell": {"a": 3.23, "c": 16.091}, "sites": [["Sc", "1a", 0, 0, 0], ["Sc", "2g", 0, 0, 0.1955], ["Sc", "2g", 0, 0, 0.3884], ["Ru", "2h", 0.5, 0.5, 0.0998], ["Ru", "2h", 0.5, 0.5, 0.299], ["Ga", "1d", 0.5, 0.5, 0.5]], "relaxed_in": "r²SCAN", "starting_structure": "a calculated one from the Alexandria database"}, "ground_state": {"method": "r²SCAN", "program": "our DFT code", "energy_above_hull_meV_per_atom": 18, "magnetic_order": "none"}, "notes_on_the_results": {"notes": ["Within 1.5 eV of the Fermi level the density of states, per eV and atom and averaged over about 0.1 eV, is highest (1.77) at the lower end of that range. Within 1.5 eV of the Fermi level it is lowest (0.19) at +1.10 eV."]}, "run_times": {"this_property": ["Our DFT code, r²SCAN single point with density of states (10 atoms, 363 k-points, 1,600-point k-mesh for the density of states): 19 s on 16 vCPUs (AMD EPYC)."]}}